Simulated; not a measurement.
{"formula": "Ce2PdGa12", "space_group": "P4/nbm", "property": "altermagnetism and spin splitting", "method": {"name": "r²SCAN", "program": "dft", "known_error": "Its classing of a given order agreed with a second analysis for all 137 antiferromagnets in our tests, so it is as sure as the calculated order and structure."}, "notes": ["In the calculated order, spins are opposed in half of the Ce–Ce pairs at 4.32 Å and in all at 6.11 Å. The real crystal's pattern can be another.", "The remaining notes are on the crystal's structure and ground state.", "r²SCAN leaves the 4f electron of trivalent Ce at the Fermi level, which can make an insulator a metal. A partly filled 4f shell has several states in r²SCAN, and a calculation can end in one that is up to 0.1 eV per atom above the lowest.", "r²SCAN can give a metal moments that are too large, or that the real one lacks, and can choose the wrong order."], "values": {"is_altermagnet": false, "largest_spin_moment_within_a_sphere_μB": 0.99, "best_other_order_less_best_altermagnet_meV_per_magnetic_atom": -4.4}, "structure": {"origin_choice": 2, "cell": {"a": 6.112, "c": 15.432}, "sites": [["Ce", "4h", 0.75, 0.25, 0.2448], ["Pd", "2c", 0.75, 0.25, 0], ["Ga", "4g", 0.25, 0.25, 0.1842], ["Ga", "4g", 0.25, 0.25, 0.3428], ["Ga", "8m", 0.0002, 0.9998, 0.0881], ["Ga", "8m", 0.0707, 0.9293, 0.5712]], "relaxed_in": "r²SCAN", "starting_structure": "a measured one from the Crystallography Open Database"}, "ground_state": {"method": "r²SCAN", "program": "dft", "energy_above_hull_meV_per_atom": 3, "magnetic_order": "antiferromagnetic"}, "notes_on_the_results": {"notes": ["It isn't an altermagnet, since a translation takes one spin's atoms to the other's, which makes the two spins' bands the same at every k-point. Of the orders that were searched, the best altermagnet lies 4.4 meV per Ce higher."]}}